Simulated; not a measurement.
{"formula": "Sr4Ag", "space_group": "I4/m", "property": "electric field gradients and quadrupole couplings", "method": {"name": "r²SCAN", "program": "dft", "known_error": "These runs use the DFT code's usual PAW data, as the ground state did."}, "notes": ["The gradients are for atoms at rest. Vzz is the tensor's principal value of largest size. A coupling is the size of eQVzz/h, for the isotope's tabulated quadrupole moment Q (Stone, IAEA, INDC(NDS)-0833, 2021).", "The gradients are those of the magnetic state, whose order, uneven filling of the orbitals or slight distortion can give a site a gradient or an asymmetry that the structure's symmetry forbids. Where it makes a site's atoms differ, the largest is given. An NQR line leaves out the hyperfine field of that order, which would split it."], "caution": "Some of these results are doubtful; see the notes after them.", "values": {"sites": {"Sr": {"Vzz_1e21_V_per_m2": 1.83, "asymmetry": 0.68, "Vzz_axis": "at right angles to c", "isotope": "87Sr", "quadrupole_coupling_size_MHz": 13.5, "highest_NQR_line_MHz": 2.17}, "Ag": {"Vzz_1e21_V_per_m2": 0.55, "asymmetry": 0.0}}}, "structure": {"cell": {"a": 10.484, "c": 4.097}, "sites": [["Sr", "8h", 0.2459, 0.4351, 0], ["Ag", "2a", 0, 0, 0]], "relaxed_in": "r²SCAN", "starting_structure": "a calculated one from the Alexandria database"}, "ground_state": {"method": "r²SCAN", "program": "dft", "energy_above_hull_meV_per_atom": null, "magnetic_order": "ferromagnetic", "kind_of_order_is_decided_in_this_method": false}, "notes_on_the_results": {"notes": ["At Ag, a coarser mesh of k-points may change the gradient by up to a quarter, or by 0.04 × 10²¹ V/m² where it is small.", "The remaining notes are on the crystal's structure and ground state.", "The magnetic order is undecided, since no order with opposed spins was tried. DFT often gives a metal weak moments that the real one lacks, so this one's may not be real.", "We don't give the energy above the hull, which is in doubt."]}, "run_times": {"this_property": ["r²SCAN single point with electric field gradients (5 atoms, 2,187 k-points, spin-polarised): 5.2 min on 16 vCPUs (Intel Xeon).", "r²SCAN single point with electric field gradients on a coarser k-mesh as a check (5 atoms, 1,029 k-points, spin-polarised): 3.8 min on 4 vCPUs (Intel Xeon).", "Together these used 98 vCPU-minutes."]}}